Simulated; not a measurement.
{"material": "Ag(111) on GeO₂(100) (rutile structure)", "family": "metal films on oxides and halides", "design": {"metal": "Ag(111)", "substrate": "r-GeO2(100)"}, "interface": "Ag(111) on GeO₂(100) (rutile structure)", "metal_structure": "fcc", "model": "A clean film on a clean face, at 0 K. It is strained to a common cell with at least six of its atoms to a layer, and never to a smaller one or a multiple of that, even where the two lattices match, so it usually meets the face at many different sites. The work of adhesion is the work to part them, or twice the metal's surface energy if that is less. The contact angle follows from it by the Young–Dupré equation.", "method": "r²SCAN+rVV10 with PAW at 450 eV, in the DFT code. The learned potential PET-MAD searched for the face's reconstruction and the film's placing, and DFT relaxed the lowest that it found, with the ceramic's lower half held and the film's outer layers rigid. There is no dipole correction. Each material's crystal and surface energy, and an insulator's band edges, were calculated once beforehand, and aren't among this design's timed runs.", "check_against_measurements": {"summary": "The work of adhesion was compared with published wetting, mostly read at second hand (Harding 1970, Ogino 1973, Li 1992, Gladkikh 2015, and others). Nearly all is of liquid drops, whose works were divided by 0.78, the median ratio of the liquids' measured tensions to the calculated surface energies. On 46 pairs, changes were 0.73 J/m² off, against 0.84 for predicting none, but changes of substrate alone were no better than predicting none, and Fe, Co and Ni on silica came out about 1 J/m² too low. So the least change is supported only for a change of metal. A single contact angle, fitted to all pairs, does better, at 0.60. Pairs that reacted in the laboratory were left out, though some are allowed here, such as Ti on MgO. The angle was not scored, and the height and the barrier are unchecked. Three pairs that were found later, on Y₂O₃ and BaTiO₃, were missed by 0.4 to 0.6 J/m², and leave those figures nearly as they are. Only 16 of the listed crystals were compared, so the rest are unchecked, as are films of Sb, Bi and compounds.", "properties": {"work of adhesion": {"bar": "missed, with an error in a change of 0.73 J/m² where at most 0.45 was allowed, and 73% of signs right where 80% were needed", "least_change_taken_as_resolved": "0.8 J/m²"}}, "failed": {"a work of adhesion's change between two substrates": "an error in a change of 0.68 J/m², against a bar of 0.45 and 0.60 for predicting no change"}}, "warnings": ["A barrier below about 1 eV may be no barrier at all, since r²SCAN's Fermi level stops near its own conduction edge, which lies up to 0.8 eV below HSE06's."], "caution": "Some of these results are doubtful; see the notes after them.", "work_of_adhesion_J_per_m2": 0.63, "work_to_part_J_per_m2": 0.63, "work_to_part_before_sides_relax_J_per_m2": 0.67, "work_to_part_by_PET_MAD_J_per_m2": 0.34, "given_back_as_sides_relax_J_per_m2": {"film": 0.0, "ceramic": 0.03}, "contact_angle_degrees": 119, "metal_surface_energy_J_per_m2": 1.24, "ceramic_surface_energy_mean_of_both_faces_J_per_m2": 1.46, "first_layer_above_highest_ceramic_atom_angstrom": 2.43, "first_layer_to_nearest_ceramic_atom": {"Ag–O": {"least_angstrom": 2.54, "mean_angstrom": 2.85, "film_atoms": 11, "film_atoms_near_the_least": 7, "near_means_within_angstrom": 0.35}, "Ag–Ge": {"least_angstrom": 3.5, "mean_angstrom": 3.76, "film_atoms": 11, "film_atoms_near_the_least": 8, "near_means_within_angstrom": 0.35}}, "in_the_top_angstrom_of_a_cell_of_the_bare_face": "1 O and 1 Ge", "area_angstrom2": 75.7, "film_principal_strains": [0.0121, -0.0547], "angle_as_laid_between_film_shortest_in_plane_bond_and_face_shortest_repeat_degrees": 17.0, "k_mesh": [4, 3, 1], "electron_barrier_with_HSE06_edges_eV": -0.26, "ceramic_HSE06_gap_on_its_mesh_eV": 3.82, "barrier_range_over_the_middle_atoms_eV": 0.07, "barrier_definition": "The bulk's HSE06 conduction edge, lined up on the electrostatic potential at the slab's middle atoms, less the slab's r²SCAN+rVV10 Fermi level. The range is the span of those atoms' line-ups. That span is between single sites of a thin, relaxed slab, and isn't the mean's error. In 173 test designs the innermost atoms alone moved the mean by at most about 0.25 eV.", "bulk_HSE06_and_r2SCAN_edges_seconds_on_16_CPUs": 10, "structure_relaxed_by_PET_MAD": {"cell_angstrom": [[-4.398, 5.737, 0.0], [-8.795, -5.737, 0.0], [0.0, 0.0, 29.361]], "elements": ["O", "O", "O", "O", "O", "O", "Ge", "Ge", "Ge", "Ge", "Ge", "Ge", "O", "O", "O", "O", "O", "O", "O", "O", "O", "O", "O", "O", "Ge", "Ge", "Ge", "Ge", "Ge", "Ge", "O", "O", "O", "O", "O", "O", "O", "O", "O", "O", "O", "O", "Ge", "Ge", "Ge", "Ge", "Ge", "Ge", "O", "O", "O", "O", "O", "O", "O", "O", "O", "O", "O", "O", "Ge", "Ge", "Ge", "Ge", "Ge", "Ge", "O", "O", "O", "O", "O", "O", "Ag", "Ag", "Ag", "Ag", "Ag", "Ag", "Ag", "Ag", "Ag", "Ag", "Ag", "Ag", "Ag", "Ag", "Ag", "Ag", "Ag", "Ag", "Ag", "Ag", "Ag", "Ag", "Ag", "Ag", "Ag", "Ag", "Ag", "Ag", "Ag", "Ag", "Ag", "Ag", "Ag", "Ag", "Ag", "Ag", "Ag", "Ag", "Ag", "Ag", "Ag", "Ag", "Ag", "Ag"], "positions_angstrom": [[-7.205, -2.878, 5.5], [-2.808, 2.859, 5.5], [-2.808, -0.01, 5.5], [-7.205, -0.01, 5.5], [-11.603, -0.01, 5.5], [-7.205, 2.859, 5.5], [-6.687, -1.443, 6.474], [-11.084, -1.443, 6.474], [-2.289, 1.425, 6.474], [-6.687, 1.425, 6.474], [-6.687, -4.312, 6.474], [-2.289, -1.443, 6.474], [-5.612, -2.869, 7.255], [-10.009, -2.869, 7.255], [-1.214, -0.0, 7.255], [-5.612, -0.0, 7.255], [-10.009, -0.0, 7.255], [-5.612, 2.868, 7.255], [-7.887, -1.436, 7.864], [-3.49, 4.301, 7.864], [-3.49, 1.433, 7.864], [-7.887, 1.433, 7.864], [-7.887, -4.304, 7.864], [-3.49, -1.436, 7.864], [-4.41, -2.87, 8.679], [-8.808, -2.87, 8.679], [-0.013, -0.001, 8.679], [-4.41, -0.001, 8.679], [-8.808, -0.001, 8.679], [-4.41, 2.868, 8.679], [-5.252, -1.434, 9.542], [-9.65, -1.434, 9.542], [-9.65, -4.303, 9.542], [-5.252, 1.434, 9.542], [-9.65, 1.434, 9.542], [-5.252, 4.303, 9.542], [-7.464, -2.87, 10.091], [-3.068, 2.869, 10.088], [-3.068, -0.001, 10.089], [-7.463, -0.001, 10.089], [-11.863, 0.0, 10.091], [-7.465, 2.869, 10.09], [-6.582, -1.435, 10.88], [-10.982, -1.434, 10.881], [-2.188, 1.435, 10.88], [-6.582, 1.434, 10.88], [-6.583, -4.304, 10.882], [-2.187, -1.434, 10.881], [-5.667, -2.871, 11.738], [-10.065, -2.866, 11.735], [-1.27, 0.002, 11.734], [-5.666, -0.0, 11.739], [-10.065, -0.0, 11.739], [-5.668, 2.871, 11.738], [-7.774, -1.434, 12.359], [-3.378, 4.305, 12.362], [-3.379, 1.436, 12.359], [-7.774, 1.434, 12.358], [-7.775, -4.301, 12.368], [-3.376, -1.432, 12.365], [-4.445, -2.874, 13.084], [-8.85, -2.868, 13.086], [-0.054, 0.004, 13.083], [-4.451, -0.002, 13.092], [-8.843, -0.006, 13.083], [-4.45, 2.871, 13.086], [-4.988, -1.447, 14.108], [-9.371, -1.437, 14.118], [-9.394, -4.297, 14.105], [-4.981, 1.436, 14.112], [-9.371, 1.423, 14.111], [-4.986, 4.313, 14.108], [-8.172, -1.737, 16.656], [-10.968, -1.231, 16.666], [-12.953, -3.334, 16.682], [-6.185, 0.358, 16.679], [-11.764, 1.384, 16.714], [-13.759, -0.732, 16.654], [-15.769, -2.786, 16.739], [-8.973, 0.888, 16.645], [-10.163, -3.852, 16.614], [-16.549, -0.188, 16.732], [-9.776, 3.5, 16.64], [-6.664, -1.234, 19.072], [-9.457, -0.7, 19.076], [-11.446, -2.801, 19.068], [-13.458, -4.88, 19.106], [-10.251, 1.906, 19.085], [-12.254, -0.191, 19.086], [-14.245, -2.271, 19.106], [-7.465, 1.371, 19.096], [-13.061, 2.426, 19.08], [-15.038, 0.335, 19.088], [-17.062, -1.753, 19.11], [-5.14, -0.709, 21.508], [-7.939, -0.188, 21.508], [-9.938, -2.274, 21.508], [-11.937, -4.36, 21.508], [-8.738, 2.42, 21.508], [-10.737, 0.334, 21.508], [-12.736, -1.752, 21.508], [-14.735, -3.838, 21.508], [-11.537, 2.942, 21.508], [-13.536, 0.856, 21.508], [-15.535, -1.231, 21.508], [-8.339, -1.752, 23.86], [-11.137, -1.231, 23.86], [-13.136, -3.317, 23.86], [-6.34, 0.334, 23.86], [-11.937, 1.377, 23.86], [-13.936, -0.709, 23.86], [-15.934, -2.795, 23.86], [-9.138, 0.856, 23.86], [-10.338, -3.838, 23.86], [-16.734, -0.188, 23.86], [-9.938, 3.464, 23.86]]}, "structure_relaxed_by_DFT": {"cell_angstrom": [[-4.398, 5.737, 0.0], [-8.795, -5.737, 0.0], [0.0, 0.0, 29.361]], "elements": ["O", "O", "O", "O", "O", "O", "Ge", "Ge", "Ge", "Ge", "Ge", "Ge", "O", "O", "O", "O", "O", "O", "O", "O", "O", "O", "O", "O", "Ge", "Ge", "Ge", "Ge", "Ge", "Ge", "O", "O", "O", "O", "O", "O", "O", "O", "O", "O", "O", "O", "Ge", "Ge", "Ge", "Ge", "Ge", "Ge", "O", "O", "O", "O", "O", "O", "O", "O", "O", "O", "O", "O", "Ge", "Ge", "Ge", "Ge", "Ge", "Ge", "O", "O", "O", "O", "O", "O", "Ag", "Ag", "Ag", "Ag", "Ag", "Ag", "Ag", "Ag", "Ag", "Ag", "Ag", "Ag", "Ag", "Ag", "Ag", "Ag", "Ag", "Ag", "Ag", "Ag", "Ag", "Ag", "Ag", "Ag", "Ag", "Ag", "Ag", "Ag", "Ag", "Ag", "Ag", "Ag", "Ag", "Ag", "Ag", "Ag", "Ag", "Ag", "Ag", "Ag", "Ag", "Ag", "Ag", "Ag"], "positions_angstrom": [[-7.205, -2.878, 5.5], [-2.808, 2.859, 5.5], [-2.808, -0.01, 5.5], [-7.205, -0.01, 5.5], [-11.603, -0.01, 5.5], [-7.205, 2.859, 5.5], [-6.687, -1.443, 6.474], [-11.084, -1.443, 6.474], [-2.289, 1.425, 6.474], [-6.687, 1.425, 6.474], [-6.687, -4.312, 6.474], [-2.289, -1.443, 6.474], [-5.612, -2.869, 7.255], [-10.009, -2.869, 7.255], [-1.214, -0.0, 7.255], [-5.612, -0.0, 7.255], [-10.009, -0.0, 7.255], [-5.612, 2.868, 7.255], [-7.887, -1.436, 7.864], [-3.49, 4.301, 7.864], [-3.49, 1.433, 7.864], [-7.887, 1.433, 7.864], [-7.887, -4.304, 7.864], [-3.49, -1.436, 7.864], [-4.41, -2.87, 8.679], [-8.808, -2.87, 8.679], [-0.013, -0.001, 8.679], [-4.41, -0.001, 8.679], [-8.808, -0.001, 8.679], [-4.41, 2.868, 8.679], [-5.252, -1.434, 9.542], [-9.65, -1.434, 9.542], [-9.65, -4.303, 9.542], [-5.252, 1.434, 9.542], [-9.65, 1.434, 9.542], [-5.252, 4.303, 9.542], [-7.465, -2.868, 10.06], [-3.069, 2.868, 10.06], [-3.069, -0.001, 10.06], [-7.463, -0.001, 10.06], [-11.864, -0.0, 10.059], [-7.465, 2.867, 10.06], [-6.598, -1.434, 10.899], [-11.002, -1.435, 10.898], [-2.208, 1.434, 10.901], [-6.598, 1.433, 10.9], [-6.602, -4.303, 10.897], [-2.206, -1.435, 10.9], [-5.682, -2.872, 11.722], [-10.081, -2.867, 11.721], [-1.286, 0.002, 11.72], [-5.68, -0.002, 11.727], [-10.081, -0.002, 11.721], [-5.682, 2.87, 11.724], [-7.803, -1.436, 12.344], [-3.407, 4.305, 12.346], [-3.407, 1.436, 12.35], [-7.801, 1.43, 12.344], [-7.804, -4.301, 12.346], [-3.406, -1.437, 12.348], [-4.464, -2.875, 13.097], [-8.866, -2.865, 13.097], [-0.071, 0.006, 13.095], [-4.467, -0.002, 13.112], [-8.864, -0.004, 13.093], [-4.47, 2.871, 13.105], [-5.036, -1.451, 14.095], [-9.421, -1.434, 14.1], [-9.432, -4.292, 14.091], [-5.036, 1.437, 14.103], [-9.426, 1.422, 14.091], [-5.038, 4.318, 14.091], [-8.171, -1.742, 16.539], [-10.97, -1.244, 16.508], [-12.953, -3.347, 16.554], [-6.189, 0.354, 16.531], [-11.769, 1.374, 16.547], [-13.761, -0.747, 16.537], [-15.776, -2.794, 16.567], [-8.977, 0.88, 16.541], [-10.172, -3.867, 16.492], [-16.554, -0.201, 16.567], [-9.788, 3.493, 16.524], [-6.659, -1.227, 18.916], [-9.46, -0.7, 18.918], [-11.443, -2.796, 18.905], [-13.456, -4.882, 18.938], [-10.255, 1.909, 18.922], [-12.252, -0.187, 18.914], [-14.247, -2.274, 18.937], [-7.46, 1.376, 18.928], [-13.061, 2.426, 18.915], [-15.04, 0.336, 18.92], [-17.058, -1.752, 18.936], [-5.141, -0.704, 21.311], [-7.94, -0.183, 21.311], [-9.939, -2.269, 21.311], [-11.938, -4.356, 21.311], [-8.739, 2.425, 21.311], [-10.738, 0.339, 21.311], [-12.737, -1.748, 21.311], [-14.736, -3.834, 21.311], [-11.538, 2.946, 21.311], [-13.537, 0.86, 21.311], [-15.536, -1.226, 21.311], [-8.34, -1.748, 23.664], [-11.138, -1.226, 23.664], [-13.137, -3.312, 23.664], [-6.34, 0.339, 23.664], [-11.938, 1.382, 23.664], [-13.936, -0.705, 23.664], [-15.935, -2.791, 23.664], [-9.139, 0.86, 23.664], [-10.338, -3.834, 23.664], [-16.735, -0.183, 23.664], [-9.939, 3.468, 23.664]]}, "notes_on_the_results": {"known_limit": "The size of a negative barrier is unsure. Such a value says only that this method finds no barrier, with r²SCAN+rVV10's Fermi level above even HSE06's bulk conduction edge. Electrons can then enter the ceramic and bend its bands over 1 to 3 nm, so the value depends on the depth at which it's read, which here is the middle of a thin slab. On TiO₂ and titanates, and less so on NaTaO₃ and WO₃, a negative value may come more from the line-up than from bending, as it depends on which atoms place the edge. Which atoms place the edge correctly wasn't established."}, "run_times": ["search of a film's placings with PET-MAD (116 atoms): 72 s on 16 vCPUs (AMD EPYC).", "r²SCAN+rVV10 relaxation of a slab, 5 runs (44 to 116 atoms): 77 to 408 s each on 16 vCPUs (AMD EPYC).", "r²SCAN+rVV10 levels of a slab (116 atoms): 108 s on 16 vCPUs (AMD EPYC)."]}